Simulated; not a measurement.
{"formula": "Rb2HoBiS4", "space_group": "P2/m", "property": "refractive index and optical absorption", "method": {"name": "r²SCAN+rVV10 by independent particles, moved to HSE06's gap, without excitons, local fields, phonons or spin–orbit coupling", "program": "our DFT code", "known_error": "We have no test with 4f electrons held in the core, and in our tests on 54 other crystals with direct gaps over 1.2 eV, it missed the refractive index measured below the gap by 3% on average."}, "notes": ["The onsets share the error of HSE06's gap. In our tests on 56 compounds of Tl, Pb or Bi, HSE06 without spin–orbit coupling missed the measured gap by 0.5 eV on average, and was usually too wide.", "Coordinates of k are in the reciprocal axes of the conventional cell.", "The remaining notes are on the crystal's structure and ground state.", "Ho is calculated as trivalent, with its 4f electrons held in the core, so their moment and levels are left out. Its PAW file is pslibrary's, regenerated with an added f projector that was set by agreement with VASP.", "Without spin–orbit coupling, the gap in r²SCAN+rVV10 of a compound of Pb, Bi or Po can be far wider than the real one, as it is in PbTe and Bi₂Te₃."], "values": {"refractive_index_at_long_wavelengths": 2.43, "electronic_permittivity": 5.88, "refractive_index_at_589_nm": 2.6, "refractive_index_at_589_nm_by_polarisation": {"nearly perpendicular to the ab plane": 2.44, "along b": 2.67, "at 4° from a": 2.68}, "birefringence_at_long_wavelengths": 0.184, "birefringence_at_589_nm": 0.246, "abbe_number": 10, "onset_of_direct_absorption_at_1_per_μm_eV": 3.12, "onset_above_band_gap_eV": 0.36, "onset_of_direct_absorption_at_10_per_μm_eV": 3.68, "direct_absorption_at_589_nm_per_μm": 0, "efficiency_of_an_ideal_solar_cell_0.5_μm_thick_by_direct_absorption_percent": 3.2}, "structure": {"cell": {"a": 7.101, "b": 4.068, "c": 7.954, "beta": 107}, "sites": [["Rb", "1a", 0, 0, 0], ["Rb", "1e", 0.5, 0.5, 0], ["Ho", "1f", 0, 0.5, 0.5], ["Bi", "1g", 0.5, 0, 0.5], ["S", "2m", 0.2234, 0, 0.6947], ["S", "2n", 0.2577, 0.5, 0.3005]], "relaxed_in": "r²SCAN+rVV10", "starting_structure": "a calculated one from the Alexandria database"}, "ground_state": {"method": "r²SCAN+rVV10", "program": "our DFT code", "energy_above_hull_meV_per_atom": 0, "magnetic_order_without_4f_moments": "none"}, "notes_on_the_results": {"notes": ["Every transition is moved up by 0.38 eV, which makes the least direct gap 2.98 eV, as in HSE06. The band gap in HSE06 is 2.75 eV, and without phonons nothing is absorbed between the two.", "The transition across r²SCAN+rVV10's least direct gap, at the zone-boundary point k = (0.5, 0, 0), is allowed: its Kane energy 2|p|²/m is 1.46 eV, as a mean over polarisations.", "Some polarisation reaches 1 per μm at 3.00 eV, and at 3.52 eV all of them do, a spread of 0.52 eV. The first polarisation lies nearly perpendicular to the bc plane and the last at 32° from c, 63° apart.", "Up to 10 eV, the mean ε₂, smoothed by 0.1 eV, has peaks of 11 at 4.5 eV, 11 at 5.3 eV and 4.7 at 7.0 eV.", "Sunlight (AM1.5G) offers 3.5 mA/cm² above the band gap of 2.75 eV, of which a film 500 nm thick on a mirror, with no reflection at its front, absorbs 1.4 by direct transitions. With only the radiative loss of a perfect absorber with that gap, a film's efficiency would be 3.2%.", "With Bi, spin–orbit coupling could lower the edge by anything from almost nothing to about 1.2 eV, and no value from this spectrum is corrected for that. If p, d or f levels of Bi form a band edge, spin–orbit coupling mixes them, which can shrink the spread between polarisations. The 4f electrons of Ho are held in the core, so every transition from or to them is missing, and the real crystal can absorb light below these onsets."]}, "run_times": {"this_property": ["Our DFT code, HSE06 single point with band energies (8 atoms, 50 k-points, bands at 7 k-points): 1.7 min on 16 vCPUs (Intel Xeon).", "Our DFT code, r²SCAN+rVV10 single point with independent-particle optics (8 atoms, 80 k-points, 79 bands, k·p interpolation between the k-points): 62 s on 4 vCPUs (Intel Xeon).", "Our DFT code, r²SCAN+rVV10 single point with independent-particle optics (8 atoms, 80 k-points, 1 k-point for the optics, 23 empty bands): 35 s on 4 vCPUs (Intel Xeon).", "Together these used 34 vCPU-minutes."]}}